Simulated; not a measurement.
{"material": "amorphous SiO₂/largely crystalline HfO₂ with an oxide layer of 75% Li and 25% Pb", "family": "dipole layers between amorphous silica and largely crystalline hafnia", "design": {"dopant": "Li", "codopant": "Pb", "share": 25}, "added_cations_1e14_per_cm2": {"Li": 5.44, "Pb": 1.81}, "method": "Learned potentials made this structure. NEP89 quenched the two films, and PET-MAD relaxed them, and then, with every mass set to 25 u, melted the middle of the stack at 5000 K, held it at 3200 K for 4.5 ps, cooled it to 1400 K in 9 ps and then to 100 K, and relaxed it. r²SCAN at 500 eV (PAW, Γ point, dipole correction) then relaxed it for up to 12 steps, towards 0.12 eV/Å. Atoms tagged 0 stayed where the potentials put them, and those tagged 2 moved as one body. The undoped stacks' and crystalline oxides' values were calculated beforehand in the DFT code, with the same PAW files. A threshold shift is the vacuum step of a blank, which is the same stack with a layer of HfO₂, less this stack's.", "check_against_measurements": "This method missed its check: for six elements, differences between mean shifts were 0.32 V off, where 0.25 was allowed and predicting no change gives 0.44. That supports a large change's direction, and not its size. The other quantities are unchecked. No measured shift was compared for Li. No measured shift was compared for Pb.", "limits": "There is no silicon channel, gate metal or fixed charge, and the layer was put at the interface by hand. The potentials have no explicit long-range electrostatics. PET-MAD's energies favour large dipoles more than r²SCAN's do, so it probably exaggerates differences between layers. The slab's free faces can set its gap. The melt's height is fixed by an assumed volume for each oxide, which the added thickness mostly repeats.", "note": "This is one small glass. Its step scatters from glass to glass by 0.6 to 1.2 V, depending on the layer, so only the mean of many is a prediction. A state's shares are as the DFT code divides it among the atoms, and another division would give other shares.", "zero_of_the_shifts": "The blank only adds HfO₂ to HfO₂, which should shift nothing, yet its vacuum step lies 0.26 ± 0.05 V from that of the stack with no layer, for an unknown cause. So the zero of these shifts is unsure by about that much, and those from the blank were mostly more negative than the measured ones.", "threshold_shift_of_all_cells_V": {"mean": -0.996, "standard_error": 0.079, "cells": 126, "mean_from_the_stack_with_no_layer": -0.726}, "r2SCAN": {"vacuum_step_hafnia_less_silica_eV": 0.304, "slab_gap_eV": 3.344, "highest_filled_state_shares": {"Si": 0.0, "O": 0.96, "Hf": 0.04, "Li": 0.0, "Pb": 0.0}, "lowest_empty_state_shares": {"Si": 0.04, "O": 0.38, "Hf": 0.02, "Li": 0.0, "Pb": 0.56}, "threshold_shift_V": -1.832, "largest_force_left_eV_per_angstrom": 0.067, "dopants": {"Li": {"effective_coordination_number": 3.1, "oxygen_bond_angstrom": 1.961, "share_of_its_oxygens_on_Si": 0.4, "share_of_its_oxygens_on_Hf": 0.6}, "Pb": {"effective_coordination_number": 3.81, "oxygen_bond_angstrom": 2.387, "share_of_its_oxygens_on_Si": 0.6, "share_of_its_oxygens_on_Hf": 0.6}}, "Si_O_Si_bridges": 43, "oxygens_on_one_Si": 10, "O_O_bonds": 0}, "structure_from_the_learned_potentials": {"cell_angstrom": [10.5, 10.5, 28.0], "elements": "Si O O O O O O O O O Si O Si O O Si Si Si O O O O Si O O O O O Si O O Si O O O Si Si O O O O O O O O Si O Si O O Si Si Si O Si Si Si Si O O Si O O Si O O O Si O O Si O O O Hf Hf Hf O O Hf Hf O O O O Hf O O O Hf O O Hf O O O Hf O O Hf Hf Hf O Hf O O O O Hf O Hf O O O Hf Hf O O O O Hf O Hf O Hf O O O O Hf O O O O O O O Hf O O O O Hf Hf O Li O O Li Li O Pb O Li Li Pb Li", "tags": "1011111110001011000010010010010011111100010010001011111110001100110001112112111111112222111212121212212112212222211121222121221212221121112112221111111111111", "positions_angstrom": [[6.957, 4.444, 11.951], [1.604, 3.578, 8.752], [8.813, 1.596, 9.949], [1.705, 1.741, 10.88], [7.577, 5.86, 12.362], [8.339, 9.64, 9.862], [7.471, 0.911, 12.384], [6.101, 4.665, 10.526], [5.907, 8.985, 10.63], [5.848, 6.997, 9.115], [1.526, 3.075, 7.219], [8.261, 9.441, 5.488], [8.589, 1.754, 11.573], [1.726, 1.472, 7.154], [10.02, 6.48, 11.943], [0.715, 5.391, 12.307], [8.939, 3.014, 6.134], [4.393, 4.19, 7.161], [9.164, 0.213, 7.611], [5.529, 4.785, 6.103], [4.524, 0.535, 10.934], [5.599, 0.946, 6.317], [9.341, 0.075, 5.994], [1.076, 8.025, 14.16], [7.541, 5.536, 7.672], [2.897, 3.779, 6.556], [4.853, 4.401, 15.766], [0.413, 10.182, 5.732], [8.28, 0.438, 8.932], [2.07, 6.213, 12.109], [4.138, 5.215, 8.394], [7.196, 8.347, 6.12], [0.706, 4.216, 11.165], [8.051, 8.364, 12.184], [0.754, 9.791, 10.511], [2.245, 9.014, 13.728], [1.666, 8.84, 9.486], [6.0, 4.126, 13.255], [1.435, 9.415, 7.972], [3.192, 10.084, 6.083], [8.231, 4.339, 5.431], [10.034, 1.188, 12.151], [5.116, 2.912, 7.857], [6.744, 0.899, 8.646], [8.156, 7.169, 9.99], [7.1, 5.345, 6.113], [7.702, 2.66, 7.158], [7.386, 6.855, 8.616], [3.206, 8.912, 10.044], [7.171, 6.848, 5.433], [1.853, 3.307, 10.389], [5.046, 5.704, 9.786], [0.903, 0.495, 11.598], [8.117, 3.333, 11.741], [4.557, 9.813, 9.927], [8.681, 6.953, 12.765], [7.49, 8.593, 10.696], [1.708, 10.411, 6.715], [7.702, 8.119, 7.65], [9.097, 1.572, 5.342], [5.477, 5.196, 14.488], [4.238, 5.92, 13.652], [4.488, 10.1, 8.312], [6.295, 1.896, 7.455], [1.185, 7.326, 9.467], [1.746, 10.363, 12.875], [5.653, 8.899, 6.138], [4.717, 10.113, 6.703], [10.487, 3.394, 6.645], [3.321, 3.788, 10.75], [3.55, 6.693, 12.413], [4.273, 6.462, 10.979], [4.588, 6.027, 22.657], [3.293, 3.747, 17.857], [7.347, 8.148, 15.465], [6.026, 9.53, 21.131], [0.303, 6.37, 15.382], [7.173, 4.087, 17.163], [3.196, 7.841, 17.995], [10.414, 0.895, 18.292], [1.386, 4.348, 18.286], [5.945, 9.575, 19.055], [5.88, 2.35, 18.926], [3.604, 0.089, 17.44], [2.146, 6.029, 22.606], [0.776, 2.529, 21.125], [9.838, 9.529, 22.657], [4.912, 0.78, 20.839], [9.361, 5.296, 16.163], [7.279, 0.751, 14.423], [3.468, 8.292, 12.831], [10.16, 7.779, 20.843], [5.051, 7.842, 18.431], [4.913, 7.778, 20.844], [8.354, 2.336, 14.884], [10.162, 4.28, 20.841], [2.061, 9.298, 17.23], [2.146, 2.53, 22.599], [0.391, 6.078, 18.946], [8.692, 4.278, 22.234], [6.029, 2.529, 21.136], [7.175, 0.662, 18.465], [9.838, 6.028, 22.657], [5.369, 4.08, 17.935], [0.839, 9.498, 18.938], [4.912, 4.278, 20.843], [2.187, 0.777, 20.644], [6.554, 6.261, 15.018], [0.777, 6.03, 21.131], [2.146, 9.533, 22.604], [3.44, 4.277, 22.231], [7.397, 2.532, 22.613], [7.44, 4.274, 20.65], [0.398, 3.208, 16.887], [8.908, 3.358, 16.439], [9.746, 7.941, 18.46], [7.439, 0.784, 20.65], [0.903, 2.474, 19.109], [7.439, 7.779, 20.649], [4.587, 9.528, 22.655], [3.44, 0.777, 22.229], [8.484, 9.789, 15.086], [6.026, 6.028, 21.133], [6.541, 0.543, 16.588], [3.441, 7.777, 22.233], [7.396, 9.532, 22.604], [8.17, 7.573, 17.302], [2.19, 4.28, 20.645], [8.877, 9.909, 18.558], [8.691, 7.778, 22.233], [9.84, 2.528, 22.654], [10.16, 0.778, 20.839], [1.718, 5.422, 16.433], [0.573, 4.99, 13.841], [4.587, 2.526, 22.658], [6.069, 9.3, 14.323], [0.717, 0.274, 16.637], [4.817, 10.233, 15.812], [7.397, 6.03, 22.606], [8.714, 1.922, 17.946], [5.603, 5.928, 18.797], [2.189, 7.778, 20.649], [0.777, 9.529, 21.129], [8.692, 0.778, 22.234], [5.194, 1.171, 14.458], [2.194, 5.836, 9.165], [5.584, 8.402, 16.617], [2.94, 9.505, 15.133], [5.257, 9.392, 12.634], [10.262, 9.607, 15.387], [8.958, 7.191, 14.314], [2.593, 3.542, 15.558], [0.356, 8.0, 16.773], [7.699, 5.805, 16.833], [3.681, 0.976, 19.184], [4.143, 2.156, 12.342], [10.085, 7.181, 10.214]]}, "structure_after_r2SCAN": {"cell_angstrom": [10.5, 10.5, 28.0], "elements": "Si O O O O O O O O O Si O Si O O Si Si Si O O O O Si O O O O O Si O O Si O O O Si Si O O O O O O O O Si O Si O O Si Si Si O Si Si Si Si O O Si O O Si O O O Si O O Si O O O Hf Hf Hf O O Hf Hf O O O O Hf O O O Hf O O Hf O O O Hf O O Hf Hf Hf O Hf O O O O Hf O Hf O O O Hf Hf O O O O Hf O Hf O Hf O O O O Hf O O O O O O O Hf O O O O Hf Hf O Li O O Li Li O Pb O Li Li Pb Li", "tags": "1011111110001011000010010010010011111100010010001011111110001100110001112112111111112222111212121212212112212222211121222121221212221121112112221111111111111", "positions_angstrom": [[6.86, 4.398, 11.866], [1.604, 3.578, 8.752], [8.846, 1.614, 9.897], [1.659, 1.716, 10.812], [7.428, 5.84, 12.254], [8.325, 9.645, 9.857], [7.413, 0.835, 12.204], [6.026, 4.624, 10.446], [5.863, 9.003, 10.581], [5.848, 6.997, 9.115], [1.526, 3.075, 7.219], [8.261, 9.441, 5.488], [8.545, 1.748, 11.513], [1.726, 1.472, 7.154], [9.894, 6.401, 11.854], [0.581, 5.319, 12.209], [8.939, 3.014, 6.134], [4.393, 4.19, 7.161], [9.164, 0.213, 7.611], [5.529, 4.785, 6.103], [4.463, 0.523, 10.969], [5.599, 0.946, 6.317], [9.341, 0.075, 5.994], [0.849, 7.971, 13.914], [7.541, 5.536, 7.672], [2.897, 3.779, 6.556], [4.638, 4.277, 15.568], [0.413, 10.182, 5.732], [8.28, 0.438, 8.932], [1.941, 6.128, 11.915], [4.138, 5.215, 8.394], [7.196, 8.347, 6.12], [0.544, 4.12, 11.107], [8.006, 8.351, 12.146], [0.666, 9.796, 10.456], [2.062, 8.936, 13.573], [1.627, 8.846, 9.478], [5.869, 4.056, 13.131], [1.435, 9.415, 7.972], [3.192, 10.084, 6.083], [8.231, 4.339, 5.431], [9.986, 1.21, 12.124], [5.116, 2.912, 7.857], [6.744, 0.899, 8.646], [8.139, 7.197, 9.978], [7.1, 5.345, 6.113], [7.702, 2.66, 7.158], [7.386, 6.855, 8.616], [3.158, 8.938, 10.026], [7.171, 6.848, 5.433], [1.767, 3.295, 10.36], [5.019, 5.705, 9.732], [0.829, 0.502, 11.535], [8.041, 3.313, 11.676], [4.515, 9.829, 9.924], [8.561, 6.897, 12.66], [7.434, 8.619, 10.673], [1.708, 10.411, 6.715], [7.702, 8.119, 7.65], [9.097, 1.572, 5.342], [5.292, 5.106, 14.348], [4.064, 5.829, 13.504], [4.488, 10.1, 8.312], [6.295, 1.896, 7.455], [1.14, 7.344, 9.489], [1.663, 10.349, 12.793], [5.653, 8.899, 6.138], [4.717, 10.113, 6.703], [10.487, 3.394, 6.645], [3.172, 3.886, 10.763], [3.407, 6.646, 12.297], [4.147, 6.46, 10.859], [4.283, 6.035, 22.363], [3.05, 3.663, 17.674], [7.16, 8.055, 15.284], [5.722, 9.538, 20.836], [0.122, 6.353, 15.269], [6.959, 4.028, 16.926], [2.975, 7.829, 17.754], [10.167, 0.858, 18.03], [1.188, 4.324, 18.079], [5.682, 9.589, 18.757], [5.587, 2.306, 18.626], [3.408, 0.097, 17.172], [1.842, 6.037, 22.312], [0.472, 2.537, 20.831], [9.534, 9.537, 22.363], [4.607, 0.788, 20.545], [9.181, 5.277, 16.032], [7.147, 0.649, 14.25], [3.283, 8.225, 12.703], [9.856, 7.787, 20.548], [4.82, 7.819, 18.191], [4.608, 7.786, 20.549], [8.162, 2.303, 14.621], [9.858, 4.288, 20.547], [1.866, 9.31, 17.026], [1.842, 2.537, 22.304], [0.146, 6.086, 18.673], [8.388, 4.285, 21.94], [5.725, 2.537, 20.841], [6.936, 0.648, 18.201], [9.534, 6.036, 22.362], [5.12, 4.048, 17.647], [0.583, 9.492, 18.678], [4.607, 4.286, 20.548], [1.883, 0.784, 20.349], [6.36, 6.178, 14.86], [0.473, 6.038, 20.837], [1.842, 9.54, 22.309], [3.135, 4.284, 21.937], [7.092, 2.54, 22.319], [7.135, 4.282, 20.356], [0.214, 3.174, 16.567], [8.689, 3.329, 16.184], [9.528, 7.927, 18.239], [7.135, 0.792, 20.356], [0.584, 2.489, 18.816], [7.134, 7.786, 20.355], [4.282, 9.536, 22.36], [3.136, 0.785, 21.934], [8.323, 9.714, 14.945], [5.722, 6.036, 20.838], [6.306, 0.55, 16.296], [3.136, 7.785, 21.938], [7.092, 9.54, 22.309], [7.931, 7.53, 17.137], [1.885, 4.288, 20.35], [8.622, 9.9, 18.294], [8.387, 7.786, 21.939], [9.536, 2.535, 22.36], [9.856, 0.786, 20.545], [1.559, 5.387, 16.255], [0.475, 4.923, 13.742], [4.283, 2.534, 22.363], [5.948, 9.212, 14.11], [0.514, 0.26, 16.383], [4.626, 10.138, 15.577], [7.092, 6.038, 22.311], [8.484, 1.894, 17.652], [5.356, 5.905, 18.505], [1.885, 7.786, 20.354], [0.472, 9.537, 20.835], [8.388, 0.786, 21.939], [4.998, 0.963, 14.073], [2.281, 5.952, 9.844], [5.374, 8.358, 16.372], [2.738, 9.359, 14.994], [5.1, 9.763, 12.529], [10.102, 9.532, 15.165], [8.802, 7.1, 14.212], [2.146, 3.431, 15.307], [0.155, 7.999, 16.543], [7.524, 5.748, 16.78], [3.582, 1.153, 18.797], [3.982, 2.195, 12.361], [10.037, 7.333, 10.226]]}, "run_times": ["melt and quench of 2 cells with the learned potential PET-MAD, 64 runs (157 atoms): 3,296 to 5,521 s each on 4 vCPUs (AMD EPYC, Intel Xeon).", "r²SCAN relaxation, 126 runs (157 atoms): 100 to 691 s each on 16 vCPUs (AMD EPYC, Intel Xeon).", "HSE06 single point, 4 runs (157 atoms): 333 to 671 s each on 16 vCPUs (AMD EPYC, Intel Xeon)."]}